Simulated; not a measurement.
{"formula": "NiCrO3", "space_group": "P-1", "property": "band gap and magnetic moments under pressure", "method": {"name": "r²SCAN+U (U = 2.4 eV on Ni and 1 eV on Cr), from cells of slightly less and more volume with the shape and atoms relaxed, at 0 K", "program": "dft", "known_error": "In our tests of r²SCAN on nine mostly stiff crystals without moments, the gap's dE/d ln V was on average 1.0 eV from the measured one and its dE/dP 7 meV per GPa, though a soft crystal's error per GPa can be many times that, and those tests say nothing of a magnet's slopes."}, "notes": ["The remaining notes are on the crystal's structure and ground state.", "In our tests on oxides, the gap in r²SCAN with a U missed measured ones by 0.5 eV on average, and was about as often too wide as too narrow.", "r²SCAN+U can choose the wrong magnetic order, or give one to a crystal that really has none.", "With a U, an order of the d orbitals can distort a crystal far more than it really does."], "caution": "The crystal's structure or ground state is in some doubt; see the notes after the results.", "structure": {"cell": {"a": 4.885, "b": 4.925, "c": 5.286, "alpha": 91.77, "beta": 115.54, "gamma": 118.78}, "sites": [["Ni", "2i", 0.2043, 0.3487, 0.0562], ["Cr", "2i", 0.2006, 0.8385, 0.548], ["O", "2i", 0.0094, 0.9499, 0.7363], ["O", "2i", 0.2963, 0.5664, 0.7317], ["O", "2i", 0.3168, 0.7725, 0.2602]], "relaxed_in": "r²SCAN+U (U = 2.4 eV on Ni and 1 eV on Cr)", "starting_structure": "a calculated one from the Open Quantum Materials Database"}, "values": {"gap_slope_with_pressure_meV_per_GPa": -7.7, "gap_slope_with_log_volume_eV": 1.57, "least_direct_gap_slope_with_log_volume_eV": 1.94, "log_moment_slope_with_log_volume": 0.3, "hydrostatic_bulk_modulus_GPa": 203}, "ground_state": {"method": "r²SCAN+U", "program": "dft", "energy_above_hull_meV_per_atom": 41, "band_gap_eV": 0.7, "magnetic_order": "antiferromagnetic", "kind_of_order_is_decided_in_this_method": false}, "notes_on_the_results": {"notes": ["With 2% less and more volume (steps of 0.02 in ln V), and the shape and atoms relaxed, in the same magnetic order, the pressure changes by +4.24 and −3.86 GPa, which is a bulk modulus of 203 GPa. Each 1% of volume changes a by 0.26%, b by 0.30% and c by 0.39%, and the angles too.", "The r²SCAN+U gap changes by −32 meV when squeezed and by +31 meV when stretched, so dE/d ln V is 1.57 eV and dE/dP is −7.7 meV per GPa.", "The least direct gap changes by −40 meV when squeezed and by +37 meV when stretched, so its dE/d ln V is 1.94 eV and its dE/dP is −9.6 meV per GPa.", "The integral of the spin density's size, which is 0.82 μB per atom, changes by −0.59% when squeezed and by +0.59% when stretched, so d ln m/d ln V is 0.30.", "The remaining notes are on the crystal's structure and ground state.", "The crystal's relaxation began in space group R-3 with 10 atoms in the primitive cell, and didn't keep that symmetry.", "The magnetic order is undecided, since the states that were compared may fill their orbitals differently.", "Against the structure on which the magnetic orders were first compared, the lowest one's relaxation strains the crystal by up to 2.6% and shifts atoms by up to 0.07 Å."]}, "run_times": {"this_property": ["r²SCAN+U relaxation in a fixed cell, 9 runs (20 atoms, 224 k-points, spin-polarised): from 45 s (2 steps) to 2.8 min (6 steps) on 16 vCPUs, summing to 14 min.", "r²SCAN+U single point with band energies, 3 runs (20 atoms, 224 k-points, bands at 92 k-points, spin-polarised): 36 to 54 s each on 16 vCPUs (Intel Xeon), summing to 2.3 min.", "Together these used 4.3 vCPU-hours."]}}